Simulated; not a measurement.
{"series": "Core levels after adsorption of Mo(NMe2)4 on the close-packed faces of bare metals", "what_changes": "the metal", "about": "These values are gathered from the members' own records, and the series may have further members that aren't given here. A pair of members is compared in the methods that have both. The methods disagree on it if two put it in opposite orders, each by more than any stated margin, and it's otherwise too close to tell if one is within that margin. Signs are counted likewise. A percentage is null where the mean size is within the margin. Agreement between methods doesn't show that they're right.", "quantities": [{"quantity": "Mo 3d5/2 binding energy from the Fermi level, in eV", "methods_and_checks": ["Plane-wave PAW DFT in VASP 6.6.1, as the difference of total energies with and without a core hole, corrected on a surface for the hole's periodic images. Each functional takes the same structure, which r²SCAN+rVV10 in our DFT code relaxed, mostly from a learned potential's proposal. Each element's binding energies are tied to one measured line, so the functionals' agreement on their size shows little, and it's their changes between members that test them. The runs have a frozen core, and on our test molecules r²SCAN's 2p shifts of Al, Si, P and S were on average 6 to 7% larger than all-electron PySCF's, by up to 0.6 eV, and some metals' were off by as large a share or more. A small shift whose initial- and final-state parts nearly cancel can be off by a larger one. A member with unlike atoms of an element gives the sort that its note names. Unless the quantity names an element, that atom can be of another element from one member to the next, as the one that binds comes first. Outside metals each face has its own zero, its vacuum level, so a change of binding energy between faces includes that of their potentials, and spectra wouldn't show it as it stands. Members can differ in their site and coverage, and their own records have the known errors."], "members": [{"member": "bare Mo(110)", "note": "3d5/2 of Mo in Mo(NMe2)4, bonded to 4 N, and to 3 Mo of the surface; its own record has a doubt; its sort is unchecked against measurements", "r²SCAN": 228.25, "RPBE": 228.21, "PBEsol": 228.22}, {"member": "bare Ru(0001)", "note": "3d5/2 of Mo in Mo(NMe2)4, bonded to 4 N, and to 3 Ru of the surface; its sort is unchecked against measurements", "r²SCAN": 228.82, "RPBE": 228.72, "PBEsol": 228.7}], "agreement": {"margin": 0.1, "all methods": {"on_each_member's_sign": {"agree": 2, "disagree": 0}, "on_each_pair's_order": {"agree": 1, "disagree": 0}}, "RPBE against r²SCAN": {"on_each_member's_sign": {"agree": 2, "disagree": 0}, "on_each_pair's_order": {"agree": 1, "disagree": 0}, "mean_difference": -0.07, "mean_absolute_difference_as_percent_of_the_mean_size": 0.0, "mean_absolute_difference_in_changes_between_members_as_percent_of_their_mean_size": 10.5}, "PBEsol against r²SCAN": {"on_each_member's_sign": {"agree": 2, "disagree": 0}, "on_each_pair's_order": {"agree": 1, "disagree": 0}, "mean_difference": -0.075, "mean_absolute_difference_as_percent_of_the_mean_size": 0.0, "mean_absolute_difference_in_changes_between_members_as_percent_of_their_mean_size": 15.8}}}, {"quantity": "shift from free Mo(NMe2)4's Mo bonded to 4 N, in eV", "methods_and_checks": ["Plane-wave PAW DFT in VASP 6.6.1, as the difference of total energies with and without a core hole, corrected on a surface for the hole's periodic images. Each functional takes the same structure, which r²SCAN+rVV10 in our DFT code relaxed, mostly from a learned potential's proposal. Each element's binding energies are tied to one measured line, so the functionals' agreement on their size shows little, and it's their changes between members that test them. The runs have a frozen core, and on our test molecules r²SCAN's 2p shifts of Al, Si, P and S were on average 6 to 7% larger than all-electron PySCF's, by up to 0.6 eV, and some metals' were off by as large a share or more. A small shift whose initial- and final-state parts nearly cancel can be off by a larger one. A member with unlike atoms of an element gives the sort that its note names. Unless the quantity names an element, that atom can be of another element from one member to the next, as the one that binds comes first. Outside metals each face has its own zero, its vacuum level, so a change of binding energy between faces includes that of their potentials, and spectra wouldn't show it as it stands. Members can differ in their site and coverage, and their own records have the known errors."], "members": [{"member": "bare Mo(110)", "note": "3d5/2 of Mo in Mo(NMe2)4, bonded to 4 N, and to 3 Mo of the surface; counted from free Mo(NMe2)4's Mo bonded to 4 N; its own record has a doubt; its sort is unchecked against measurements", "r²SCAN": -0.61, "RPBE": -0.67, "PBEsol": -0.31}, {"member": "bare Ru(0001)", "note": "3d5/2 of Mo in Mo(NMe2)4, bonded to 4 N, and to 3 Ru of the surface; counted from free Mo(NMe2)4's Mo bonded to 4 N; its sort is unchecked against measurements", "r²SCAN": 0.37, "RPBE": 0.26, "PBEsol": 0.6}], "agreement": {"margin": 0.1, "all methods": {"on_each_member's_sign": {"agree": 2, "disagree": 0}, "on_each_pair's_order": {"agree": 1, "disagree": 0}}, "RPBE against r²SCAN": {"on_each_member's_sign": {"agree": 2, "disagree": 0}, "on_each_pair's_order": {"agree": 1, "disagree": 0}, "mean_difference": -0.085, "mean_absolute_difference_as_percent_of_the_mean_size": 17.3, "mean_absolute_difference_in_changes_between_members_as_percent_of_their_mean_size": 5.1}, "PBEsol against r²SCAN": {"on_each_member's_sign": {"agree": 2, "disagree": 0}, "on_each_pair's_order": {"agree": 1, "disagree": 0}, "mean_difference": 0.265, "mean_absolute_difference_as_percent_of_the_mean_size": 54.1, "mean_absolute_difference_in_changes_between_members_as_percent_of_their_mean_size": 7.1}}}, {"quantity": "N 1s binding energy from the Fermi level, in eV", "methods_and_checks": ["Plane-wave PAW DFT in VASP 6.6.1, as the difference of total energies with and without a core hole, corrected on a surface for the hole's periodic images. Each functional takes the same structure, which r²SCAN+rVV10 in our DFT code relaxed, mostly from a learned potential's proposal. Each element's binding energies are tied to one measured line, so the functionals' agreement on their size shows little, and it's their changes between members that test them. The runs have a frozen core, and on our test molecules r²SCAN's 2p shifts of Al, Si, P and S were on average 6 to 7% larger than all-electron PySCF's, by up to 0.6 eV, and some metals' were off by as large a share or more. A small shift whose initial- and final-state parts nearly cancel can be off by a larger one. A member with unlike atoms of an element gives the sort that its note names. Unless the quantity names an element, that atom can be of another element from one member to the next, as the one that binds comes first. Outside metals each face has its own zero, its vacuum level, so a change of binding energy between faces includes that of their potentials, and spectra wouldn't show it as it stands. Members can differ in their site and coverage, and their own records have the known errors."], "members": [{"member": "bare Mo(110)", "note": "1s of N in Mo(NMe2)4, bonded to 2 C and Mo, and to Mo of the surface; its own record has a doubt; its sort is unchecked against measurements", "r²SCAN": 398.47, "RPBE": 398.5, "PBEsol": 398.67}, {"member": "bare Ru(0001)", "note": "1s of N in Mo(NMe2)4, bonded to 2 C and Mo, and to Ru of the surface; its sort is unchecked against measurements", "r²SCAN": 398.98, "RPBE": 399.0, "PBEsol": 399.15}], "agreement": {"margin": 0.1, "all methods": {"on_each_member's_sign": {"agree": 2, "disagree": 0}, "on_each_pair's_order": {"agree": 1, "disagree": 0}}, "RPBE against r²SCAN": {"on_each_member's_sign": {"agree": 2, "disagree": 0}, "on_each_pair's_order": {"agree": 1, "disagree": 0}, "mean_difference": 0.025, "mean_absolute_difference_as_percent_of_the_mean_size": 0.0, "mean_absolute_difference_in_changes_between_members_as_percent_of_their_mean_size": 2.0}, "PBEsol against r²SCAN": {"on_each_member's_sign": {"agree": 2, "disagree": 0}, "on_each_pair's_order": {"agree": 1, "disagree": 0}, "mean_difference": 0.185, "mean_absolute_difference_as_percent_of_the_mean_size": 0.0, "mean_absolute_difference_in_changes_between_members_as_percent_of_their_mean_size": 5.9}}}, {"quantity": "shift from free Mo(NMe2)4's N bonded to 2 C and Mo, in eV", "methods_and_checks": ["Plane-wave PAW DFT in VASP 6.6.1, as the difference of total energies with and without a core hole, corrected on a surface for the hole's periodic images. Each functional takes the same structure, which r²SCAN+rVV10 in our DFT code relaxed, mostly from a learned potential's proposal. Each element's binding energies are tied to one measured line, so the functionals' agreement on their size shows little, and it's their changes between members that test them. The runs have a frozen core, and on our test molecules r²SCAN's 2p shifts of Al, Si, P and S were on average 6 to 7% larger than all-electron PySCF's, by up to 0.6 eV, and some metals' were off by as large a share or more. A small shift whose initial- and final-state parts nearly cancel can be off by a larger one. A member with unlike atoms of an element gives the sort that its note names. Unless the quantity names an element, that atom can be of another element from one member to the next, as the one that binds comes first. Outside metals each face has its own zero, its vacuum level, so a change of binding energy between faces includes that of their potentials, and spectra wouldn't show it as it stands. Members can differ in their site and coverage, and their own records have the known errors."], "members": [{"member": "bare Mo(110)", "note": "1s of N in Mo(NMe2)4, bonded to 2 C and Mo, and to Mo of the surface; counted from free Mo(NMe2)4's N bonded to 2 C and Mo; its own record has a doubt; its sort is unchecked against measurements", "r²SCAN": 0.03, "RPBE": -0.09, "PBEsol": 0.15}, {"member": "bare Ru(0001)", "note": "1s of N in Mo(NMe2)4, bonded to 2 C and Mo, and to Ru of the surface; counted from free Mo(NMe2)4's N bonded to 2 C and Mo; its sort is unchecked against measurements", "r²SCAN": 0.96, "RPBE": 0.84, "PBEsol": 1.06}], "agreement": {"margin": 0.1, "all methods": {"on_each_member's_sign": {"agree": 1, "disagree": 0, "too_close_to_tell": 1}, "on_each_pair's_order": {"agree": 1, "disagree": 0}}, "RPBE against r²SCAN": {"on_each_member's_sign": {"agree": 1, "disagree": 0, "too_close_to_tell": 1}, "on_each_pair's_order": {"agree": 1, "disagree": 0}, "mean_difference": -0.12, "mean_absolute_difference_as_percent_of_the_mean_size": 24.2, "mean_absolute_difference_in_changes_between_members_as_percent_of_their_mean_size": 0.0}, "PBEsol against r²SCAN": {"on_each_member's_sign": {"agree": 1, "disagree": 0, "too_close_to_tell": 1}, "on_each_pair's_order": {"agree": 1, "disagree": 0}, "mean_difference": 0.11, "mean_absolute_difference_as_percent_of_the_mean_size": 22.2, "mean_absolute_difference_in_changes_between_members_as_percent_of_their_mean_size": 2.2}}}, {"quantity": "C 1s binding energy from the Fermi level, in eV", "methods_and_checks": ["Plane-wave PAW DFT in VASP 6.6.1, as the difference of total energies with and without a core hole, corrected on a surface for the hole's periodic images. Each functional takes the same structure, which r²SCAN+rVV10 in our DFT code relaxed, mostly from a learned potential's proposal. Each element's binding energies are tied to one measured line, so the functionals' agreement on their size shows little, and it's their changes between members that test them. The runs have a frozen core, and on our test molecules r²SCAN's 2p shifts of Al, Si, P and S were on average 6 to 7% larger than all-electron PySCF's, by up to 0.6 eV, and some metals' were off by as large a share or more. A small shift whose initial- and final-state parts nearly cancel can be off by a larger one. A member with unlike atoms of an element gives the sort that its note names. Unless the quantity names an element, that atom can be of another element from one member to the next, as the one that binds comes first. Outside metals each face has its own zero, its vacuum level, so a change of binding energy between faces includes that of their potentials, and spectra wouldn't show it as it stands. Members can differ in their site and coverage, and their own records have the known errors."], "members": [{"member": "bare Mo(110)", "note": "1s of C in Mo(NMe2)4, bonded to 3 H and N; the mean of 7 at 285.37 and 1 at 286.44 in r²SCAN; its own record has a doubt; its sort is unchecked against measurements. With a hole in every cell the work function is under 2 eV, so the species probably draws too many electrons.", "r²SCAN": 285.5, "RPBE": 285.43, "PBEsol": 285.41}, {"member": "bare Ru(0001)", "note": "1s of C in Mo(NMe2)4, bonded to 3 H and N; its sort is unchecked against measurements", "r²SCAN": 285.53, "RPBE": 285.46, "PBEsol": 285.42}], "agreement": {"margin": 0.1, "all methods": {"on_each_member's_sign": {"agree": 2, "disagree": 0}, "on_each_pair's_order": {"agree": 0, "disagree": 0, "too_close_to_tell": 1}}, "RPBE against r²SCAN": {"on_each_member's_sign": {"agree": 2, "disagree": 0}, "on_each_pair's_order": {"agree": 0, "disagree": 0, "too_close_to_tell": 1}, "mean_difference": -0.07, "mean_absolute_difference_as_percent_of_the_mean_size": 0.0, "mean_absolute_difference_in_changes_between_members_as_percent_of_their_mean_size": null}, "PBEsol against r²SCAN": {"on_each_member's_sign": {"agree": 2, "disagree": 0}, "on_each_pair's_order": {"agree": 0, "disagree": 0, "too_close_to_tell": 1}, "mean_difference": -0.1, "mean_absolute_difference_as_percent_of_the_mean_size": 0.0, "mean_absolute_difference_in_changes_between_members_as_percent_of_their_mean_size": null}}}, {"quantity": "shift from free Mo(NMe2)4's C bonded to 3 H and N, in eV", "methods_and_checks": ["Plane-wave PAW DFT in VASP 6.6.1, as the difference of total energies with and without a core hole, corrected on a surface for the hole's periodic images. Each functional takes the same structure, which r²SCAN+rVV10 in our DFT code relaxed, mostly from a learned potential's proposal. Each element's binding energies are tied to one measured line, so the functionals' agreement on their size shows little, and it's their changes between members that test them. The runs have a frozen core, and on our test molecules r²SCAN's 2p shifts of Al, Si, P and S were on average 6 to 7% larger than all-electron PySCF's, by up to 0.6 eV, and some metals' were off by as large a share or more. A small shift whose initial- and final-state parts nearly cancel can be off by a larger one. A member with unlike atoms of an element gives the sort that its note names. Unless the quantity names an element, that atom can be of another element from one member to the next, as the one that binds comes first. Outside metals each face has its own zero, its vacuum level, so a change of binding energy between faces includes that of their potentials, and spectra wouldn't show it as it stands. Members can differ in their site and coverage, and their own records have the known errors."], "members": [{"member": "bare Mo(110)", "note": "1s of C in Mo(NMe2)4, bonded to 3 H and N; the mean of 7 at -0.57 and 1 at 0.50 in r²SCAN; counted from free Mo(NMe2)4's C bonded to 3 H and N; its own record has a doubt; its sort is unchecked against measurements. With a hole in every cell the work function is under 2 eV, so the species probably draws too many electrons.", "r²SCAN": -0.44, "RPBE": -0.62, "PBEsol": -0.4}, {"member": "bare Ru(0001)", "note": "1s of C in Mo(NMe2)4, bonded to 3 H and N; counted from free Mo(NMe2)4's C bonded to 3 H and N; its sort is unchecked against measurements", "r²SCAN": 0.01, "RPBE": -0.16, "PBEsol": 0.05}], "agreement": {"margin": 0.1, "all methods": {"on_each_member's_sign": {"agree": 1, "disagree": 0, "too_close_to_tell": 1}, "on_each_pair's_order": {"agree": 1, "disagree": 0}}, "RPBE against r²SCAN": {"on_each_member's_sign": {"agree": 1, "disagree": 0, "too_close_to_tell": 1}, "on_each_pair's_order": {"agree": 1, "disagree": 0}, "mean_difference": -0.175, "mean_absolute_difference_as_percent_of_the_mean_size": 77.8, "mean_absolute_difference_in_changes_between_members_as_percent_of_their_mean_size": 2.2}, "PBEsol against r²SCAN": {"on_each_member's_sign": {"agree": 1, "disagree": 0, "too_close_to_tell": 1}, "on_each_pair's_order": {"agree": 1, "disagree": 0}, "mean_difference": 0.04, "mean_absolute_difference_as_percent_of_the_mean_size": 17.8, "mean_absolute_difference_in_changes_between_members_as_percent_of_their_mean_size": 0.0}}}, {"quantity": "shift from the substrate's own line, of a surface atom that the species has changed, in eV", "methods_and_checks": ["Plane-wave PAW DFT in VASP 6.6.1, as the difference of total energies with and without a core hole, corrected on a surface for the hole's periodic images. Each functional takes the same structure, which r²SCAN+rVV10 in our DFT code relaxed, mostly from a learned potential's proposal. Each element's binding energies are tied to one measured line, so the functionals' agreement on their size shows little, and it's their changes between members that test them. The runs have a frozen core, and on our test molecules r²SCAN's 2p shifts of Al, Si, P and S were on average 6 to 7% larger than all-electron PySCF's, by up to 0.6 eV, and some metals' were off by as large a share or more. A small shift whose initial- and final-state parts nearly cancel can be off by a larger one. A member with unlike atoms of an element gives the sort that its note names. Unless the quantity names an element, that atom can be of another element from one member to the next, as the one that binds comes first. Outside metals each face has its own zero, its vacuum level, so a change of binding energy between faces includes that of their potentials, and spectra wouldn't show it as it stands. Members can differ in their site and coverage, and their own records have the known errors."], "members": [{"member": "bare Mo(110)", "note": "3d5/2 of surface Mo bonded to 10 Mo, and to N and Mo of the species; its own record has a doubt; its sort is unchecked against measurements", "r²SCAN": -0.05, "RPBE": -0.07, "PBEsol": -0.07}, {"member": "bare Ru(0001)", "note": "3d5/2 of surface Ru bonded to 9 Ru, and to N and Mo of the species; its sort is unchecked against measurements", "r²SCAN": -0.01, "RPBE": -0.02, "PBEsol": -0.01}], "agreement": {"margin": 0.1, "all methods": {"on_each_member's_sign": {"agree": 0, "disagree": 0, "too_close_to_tell": 2}, "on_each_pair's_order": {"agree": 0, "disagree": 0, "too_close_to_tell": 1}}, "RPBE against r²SCAN": {"on_each_member's_sign": {"agree": 0, "disagree": 0, "too_close_to_tell": 2}, "on_each_pair's_order": {"agree": 0, "disagree": 0, "too_close_to_tell": 1}, "mean_difference": -0.015, "mean_absolute_difference_as_percent_of_the_mean_size": null, "mean_absolute_difference_in_changes_between_members_as_percent_of_their_mean_size": null}, "PBEsol against r²SCAN": {"on_each_member's_sign": {"agree": 0, "disagree": 0, "too_close_to_tell": 2}, "on_each_pair's_order": {"agree": 0, "disagree": 0, "too_close_to_tell": 1}, "mean_difference": -0.01, "mean_absolute_difference_as_percent_of_the_mean_size": null, "mean_absolute_difference_in_changes_between_members_as_percent_of_their_mean_size": null}}}]}